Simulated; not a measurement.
{"formula": "La5MgIr3O16", "space_group": "P-1", "property": "orbital make-up of the electronic states", "method": {"name": "r²SCAN, with Löwdin's projections of the states", "program": "our DFT code", "known_error": "In our tests on 61 crystals, our DFT code and VASP agreed within 0.05 eV on a centre and 1 point on a share nine times in ten, but another choice of orbitals often changes a share by 10 to 60% of itself, and typically moves a centre by 0.1 eV, or by 0.3 for an early metal's d and 0.7 for a metal's p."}, "notes": ["Our DFT code projects the states on free atoms' orbitals, made orthogonal by Löwdin's method, and our own script averages over energy, so counts and shares are approximate.", "A shell's centre is the mean energy of the middle 80% of its filled states, over all its element's atoms, and its marks are the means around their 10% and 90% points. Its count includes its share of the bonds, so a formally empty shell has one too.", "What a shell has below the lowest energy that is counted, as in the 2s bands of N, O and F, is left out, so its count can be short.", "Energies are from the valence-band top, and states are counted down to −12 eV. A shell may have gaps between its marks, so its centre is a mean and needn't be a level. Weight in a distant band can pull a mark far out, and the centre too.", "The shares of the highest filled and the lowest empty state are means over any states that are degenerate with them. Those within 0.3 eV can differ, since a flatter band nearby can outweigh that state.", "The rest of the states lies in shells that aren't named, such as most elements' outer s, or in no orbital, as between the atoms. Most metals' empty p shells aren't projected on, so their neighbours' counts and shares take in part of that weight.", "The d shell of La is wide enough to take in part of the neighbours' states, so its weight in the filled states can be too high.", "The f shell of La is empty in the free atom, so its count is mixed in from other states, and its weight in the filled states depends much on the projection.", "These states are calculated without spin–orbit coupling, which would split Ir 5d.", "The remaining notes are on the crystal's structure and ground state.", "r²SCAN can choose the wrong magnetic order, or give one to a crystal that really has none."], "caution": "The crystal's structure or ground state is in some doubt; see the notes after the results.", "structure": {"cell": {"a": 5.665, "b": 5.68, "c": 9.987, "alpha": 93.99, "beta": 93.48, "gamma": 91.37}, "sites": [["La", "1a", 0, 0, 0], ["La", "2i", 0.0317, 0.5101, 0.7026], ["La", "2i", 0.4849, 0.9733, 0.2997], ["Mg", "1h", 0.5, 0.5, 0.5], ["Ir", "1b", 0, 0, 0.5], ["Ir", "2i", 0.4476, 0.4474, 0.1117], ["O", "2i", 0.071, 0.0726, 0.6866], ["O", "2i", 0.1961, 0.289, 0.4678], ["O", "2i", 0.2077, 0.6933, 0.1338], ["O", "2i", 0.2287, 0.2236, 0.178], ["O", "2i", 0.2915, 0.8017, 0.4986], ["O", "2i", 0.2988, 0.7842, 0.8652], ["O", "2i", 0.3187, 0.3112, 0.932], ["O", "2i", 0.4641, 0.461, 0.699]], "relaxed_in": "r²SCAN", "starting_structure": "a guess, made by putting other elements into another crystal's structure, and relaxing or resizing it with learned potentials"}, "values": {"filled_shells": {"La 5d": {"electrons_per_atom": 1.1, "centre_eV": -3.84, "lower_mark_eV": -6.4, "upper_mark_eV": -1.5}, "La 4f": {"electrons_per_atom": 0.2, "centre_eV": -2.84, "lower_mark_eV": -5.4, "upper_mark_eV": -1.1}, "Ir 5d": {"electrons_per_atom": 6.3, "centre_eV": -4.78, "lower_mark_eV": -7.3, "upper_mark_eV": -0.4}, "O 2p": {"electrons_per_atom": 4.8, "centre_eV": -3.46, "lower_mark_eV": -6.3, "upper_mark_eV": -1.5}}, "shares_within_0.3_eV_of_the_valence_band_top_percent": {"O 2p": 48, "Ir 5d": 45, "La 5d": 3, "La 4f": 1, "the rest": 2}, "shares_within_0.3_eV_of_the_conduction_band_bottom_percent": {"Ir 5d": 51, "O 2p": 41, "La 5d": 4, "La 4f": 1, "the rest": 2}, "shares_of_the_highest_filled_state_percent": {"Ir 5d": 48, "O 2p": 46, "La 4f": 2, "La 5d": 2, "the rest": 2}, "shares_of_the_lowest_empty_state_percent": {"Ir 5d": 49, "O 2p": 41, "La 5d": 6, "La 4f": 2, "the rest": 2}}, "ground_state": {"method": "r²SCAN", "program": "our DFT code", "energy_above_hull_meV_per_atom": 0, "magnetic_order": "antiferromagnetic"}, "notes_on_the_results": {"notes": ["The remaining notes are on the crystal's structure and ground state.", "Without a U, the gap in r²SCAN of a compound with moments on an open d shell can be several times too narrow.", "The ground state leaves out spin–orbit coupling, which is strong on Ir, and can change or remove the moments, and with them the order and any gap.", "By the formula's charges, its Ir has four 5d electrons, and in an octahedron spin–orbit coupling usually leaves such an ion with no moment (J = 0). So the real crystal may well have no moments on Ir, and no order of them. In our tests K₂OsBr₆ and Ba₂YIrO₆ kept their moments even with the coupling, though both are really non-magnetic (Warzanowski et al., doi:10.1103/PhysRevB.108.125120, 2023; and Hammerath et al., arXiv:1707.06027, 2017).", "A further run with spin–orbit coupling ended with markedly other moments than the ground state's, which may or may not be the coupling's doing."]}, "run_times": {"this_property": ["Our DFT code, r²SCAN single point with density of states (50 atoms, 48 k-points, 294-point k-mesh for the density of states, spin-polarised): 6.2 min on 16 vCPUs (AMD EPYC)."]}}